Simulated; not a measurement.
{"material": "amorphous Ti₉₀Bi₁₀ oxide", "nominal_atomic_percent": {"Bi": 3.39, "O": 66.1, "Ti": 30.51}, "how_its_cells_were_made": "The learned potential PET-MAD-S 1.6 cooled 6 melts of about 100 atoms (starting temperature 2700 to 3500 K) at 60 to 77 K/ps, with its pressure corrected to DFT's, to 45% of their starting temperature, and then to 300 K in a few ps. VASP, in r²SCAN+rVV10 without spin, then relaxed each glass's atoms and volume at 0 K. Springs kept the hot anions from pairing. So fast a quench leaves more disorder than a real glass has, and the composition may really crystallise or unmix.", "cell": "Number 3 of 6. One cell's values scatter about the glass's.", "atoms_in_the_cell": {"Bi": 4, "O": 66, "Ti": 30}, "structure": {"method": "A learned potential's quench, last relaxed in r²SCAN+rVV10 by our DFT code.", "cubic_cell_side_angstrom": 10.662, "positions_angstrom": {"Bi": [[4.15, 3.12, 0.78], [5.27, 9.87, 8.64], [4.7, 5.59, 3.85], [2.06, 7.64, 4.94]], "O": [[0.32, 8.29, 3.92], [6.54, 5.33, 2.05], [7.77, 9.97, 8.56], [2.82, 9.35, 1.15], [4.07, 7.85, 8.77], [3.45, 5.54, 8.2], [9.33, 4.24, 7.03], [3.0, 4.57, 4.96], [6.72, 10.49, 0.17], [8.47, 4.2, 4.11], [10.06, 0.53, 4.15], [5.55, 8.57, 1.7], [1.1, 0.86, 0.12], [3.8, 4.9, 2.02], [2.31, 4.24, 0.14], [0.2, 8.81, 1.28], [2.42, 2.1, 2.49], [8.75, 9.13, 3.77], [1.22, 4.28, 7.07], [2.09, 6.9, 0.12], [6.09, 7.82, 4.05], [8.47, 6.79, 3.06], [7.72, 5.59, 10.16], [3.52, 9.33, 4.22], [2.23, 1.75, 5.33], [4.86, 9.4, 6.52], [8.84, 4.3, 1.68], [7.99, 7.39, 5.87], [7.72, 3.04, 8.78], [7.99, 8.16, 0.98], [6.6, 2.34, 1.6], [9.49, 8.59, 9.5], [9.11, 6.47, 8.02], [1.41, 7.21, 7.14], [6.54, 7.87, 7.85], [6.19, 1.25, 7.95], [0.75, 5.77, 9.01], [10.55, 2.47, 2.17], [4.4, 0.36, 2.14], [1.85, 9.55, 6.05], [4.54, 3.09, 6.61], [1.44, 8.66, 9.16], [0.88, 5.2, 2.65], [9.06, 0.97, 9.79], [1.37, 10.65, 2.88], [10.64, 3.09, 4.62], [10.55, 3.18, 9.93], [10.49, 6.17, 5.32], [0.68, 0.35, 8.12], [7.02, 3.29, 6.29], [3.07, 7.15, 2.72], [7.27, 9.87, 5.86], [7.51, 1.84, 4.35], [3.39, 0.25, 7.75], [2.38, 2.67, 8.41], [8.87, 1.36, 6.52], [3.5, 1.04, 10.41], [4.81, 0.94, 4.98], [9.8, 8.93, 6.73], [6.97, 10.37, 3.09], [10.07, 6.36, 0.61], [4.89, 6.78, 6.1], [5.59, 3.59, 3.8], [9.32, 0.11, 1.38], [6.36, 5.11, 7.93], [4.96, 3.48, 9.52]], "Ti": [[6.16, 0.57, 1.73], [1.13, 1.68, 3.77], [2.68, 3.39, 6.21], [10.23, 1.7, 0.44], [3.59, 10.51, 5.75], [2.23, 0.98, 8.95], [8.81, 3.14, 5.66], [7.17, 8.46, 2.65], [2.41, 6.98, 8.83], [8.06, 1.19, 8.17], [5.83, 2.42, 5.15], [6.27, 8.25, 5.81], [5.81, 3.14, 8.05], [0.07, 5.71, 7.09], [9.31, 7.38, 4.54], [2.24, 5.74, 1.56], [0.3, 7.8, 10.55], [8.26, 0.18, 4.71], [1.31, 4.01, 9.25], [10.17, 4.06, 3.05], [2.61, 0.5, 1.38], [10.4, 9.77, 2.84], [8.06, 4.89, 8.55], [5.01, 6.46, 7.84], [0.76, 9.34, 7.51], [8.38, 6.15, 1.09], [8.47, 9.89, 10.54], [7.24, 3.82, 2.61], [3.93, 8.84, 2.44], [8.47, 8.23, 7.78]]}}, "density": {"method": "The volume that VASP's r²SCAN+rVV10 gave after the learned potential's quench.", "known_error": "It was 4% from the measured density (root mean square) in 45 oxide glasses and dense films.", "g_per_cm3": 4.56}, "thermal_conductivity": {"method": "Calculated by the harmonic theory of Allen and Feldman, in r²SCAN+rVV10 without spin, by our plane-wave PAW DFT code. That relaxed the cell's atoms again at its volume, to 0.003 eV/Å, and found its force constants by perturbation theory, at 500 eV and Γ. They were interpolated to 4×4×4 wavevectors, with the long-ranged forces of the Born charges. A mode's diffusivity sums its couplings to the others by the heat flux, and we gave that sum's delta function a Gaussian's standard deviation of 1.2 meV, which is four spacings of the lower half of the modes. The modes have Bose–Einstein statistics, and the structure is frozen at every temperature. Anharmonicity, the long free paths of sound waves, any electrons' heat and a film's interfaces are left out.", "known_error": "It usually reads low, and it failed its check on films. For about 55 bulk oxide glasses at room temperature, it gave a median 0.8 of the measured value, and 0.65 to 1.1 for eight in ten. About a quarter of those were measured as diffusivities, which we multiplied by our own heat capacities. For 19 oxide and nitride films the median was 0.8 too, but that range was 0.5 to 1.6, and it predicted the changes between one laboratory's films no better than assuming none. In–Zn and In–Ga–Zn oxides read 0.45 to 0.75, and no oxide of Hf or Zr could be checked. Other temperatures are nearly unchecked, and the cold values can be much lower still, as Si₃N₄'s was at 100 K.", "at_300_k_w_per_m_k": 1.02, "along_x_y_and_z_at_300_k_w_per_m_k": [1.07, 1.01, 0.987], "by_temperature_w_per_m_k": {"100 K": 0.445, "150 K": 0.662, "200 K": 0.823, "250 K": 0.939, "300 K": 1.02, "400 K": 1.13, "500 K": 1.19, "600 K": 1.22}}, "dielectric_response": {"method": "Perturbation theory in r²SCAN+rVV10 by our DFT code, on a shifted 2×2×2 mesh, with the ions' part from the harmonic modes at Γ. One soft mode can dominate that part in a cell.", "known_error": "These weren't themselves checked against measurements. In 356 oxide cells both constants were a median 2% above those of a method in VASP, whose static constant erred by about 25% against measured oxides. That one was 1.6 to 1.8 times too high for five of nine films with much La or Zr, and only 0.4 to 0.6 of the four highest measured constants, those of Nb₂O₅, SrTa₂O₆, LaLuO₃ and a bismuth borate.", "electronic_dielectric_constant": 5.48, "static_dielectric_constant": 29.0, "mean_born_charges_e": {"Bi": 4.83, "O": -2.67, "Ti": 5.23}}, "run_times": ["r²SCAN+rVV10 relaxation, perturbation theory with a field and Allen–Feldman sums in our DFT code (100 atoms): 649 s on 16 vCPUs (AMD EPYC)."]}